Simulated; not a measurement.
{"formula": "Tl2UBr8", "space_group": "C2/m", "property": "magnetic ground state among collinear orders", "method": {"name": "r²SCAN+rVV10", "program": "dft", "known_error": "On compounds of Ce, Yb and the actinides in our tests, it told rightly whether a magnet has a net moment or is an antiferromagnet in 29 of 41, and gave moments to 30 of 43 that have no magnetic order. Its competing phases and elements may have used any of our builds. Put on one zero, their energies agreed within 0.13 meV per atom in nine of ten, but about one magnetic run in fifty ended in another state."}, "notes": ["The moments are spins alone, and a site's is that within a sphere whose radius is about 0.4 of its atom's shortest bond.", "A label such as Br1 counts that element's sites, in the structure's order.", "The values with spin–orbit coupling rest on a further run, with no atom moved and the spins started along c. All the others leave it out. A small change in an actinide's spin doesn't show that the coupling matters little.", "A partly filled 5f shell has several states in r²SCAN, and a calculation can end in one that is up to 0.1 eV per atom above the lowest, with another gap and another ranking of the magnetic orders.", "The moments on uranium are the spins alone, without the orbital moment, which opposes the spin and is usually as large or larger. The real moments on uranium, and their order, may be quite different, or they may vanish.", "r²SCAN+rVV10 can give a metal moments that are too large, or that the real one lacks, and can choose the wrong order."], "caution": "Some of these results are doubtful; see the notes after them.", "values": {"magnetic_order": "antiferromagnetic", "kind_of_order_is_decided_in_this_method": false, "net_moment_μB_per_formula_unit": 0.0, "site_moments_μB": {"U": [1.21, -1.21], "Br1": [0.04, -0.04], "Br3": [0.04, -0.04]}, "with_spin_orbit": {"sizes_of_spin_moments_μB": {"U": 1.1}}, "without_it_on_the_same_k_points": {"sizes_of_spin_moments_μB": {"U": 1.21}}, "list_of_orders": [{"order": "the ground state's order (spins opposed in all of the U–U pairs at 6.02 Å and half at 8.34 Å)", "energy_meV_per_magnetic_atom": -1.1}, {"order": "parallel spins", "energy_meV_per_magnetic_atom": 0}, {"order": "spins opposed in all of the U–U pairs at 6.02 Å and all at 8.34 Å", "energy_meV_per_magnetic_atom": 2.7}, {"order": "spins opposed in all of the U–U pairs at 6.02 Å and none at 8.34 Å", "energy_meV_per_magnetic_atom": 2.7}]}, "structure": {"cell": {"a": 13.344, "b": 10.076, "c": 6.002, "beta": 94.19}, "sites": [["Tl", "4i", 0.3913, 0, 0.2205], ["U", "2a", 0, 0, 0], ["Br", "4i", 0.1582, 0, 0.2985], ["Br", "4i", 0.3798, 0, 0.723], ["Br", "8j", 0.0936, 0.1882, 0.7737]], "relaxed_in": "r²SCAN+rVV10", "starting_structure": "a calculated one from the Alexandria database"}, "ground_state": {"method": "r²SCAN+rVV10", "program": "dft", "energy_above_hull_meV_per_atom": 79}, "notes_on_the_results": {"notes": ["By their coarse meshes of k-points, the list's energies can be several meV off.", "The crystal's strongest bonds, judged by their lengths, formed chains before its relaxation, and now form a three-dimensional network.", "The magnetic order is undecided, since the lowest states are too close to rank with confidence. One of them has a net moment of 1.1 μB per formula unit, and the values are for another. Spins are opposed in all of the U–U pairs at 6.00 Å and in half at 8.36 Å. The spins form alternating (1 1 −1) layers, 4.9 Å apart. With its spins parallel, the net moment is 1.08 μB per formula unit, which counts the spin outside the spheres too.", "This is the lowest state found from 11 collinear starts. The list's distances and energies, per U, are from rougher runs with fewer k-points, on the structure relaxed from parallel spins. With the two compared states relaxed and with the full k-points, this state lies 0.5 meV per U below parallel spins. The list leaves out further states, from +2.8 up.", "The ground state's Fermi level lies about 0.4 eV below a gap of about 0.6 eV, with 2 holes between them for every 22 atoms. r²SCAN puts the filled 5f levels of uranium too high and the empty ones too low, which can close a gap. Such salts are usually insulators, so the real crystal may well have a gap."]}}